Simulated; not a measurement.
{"formula": "GeAsTe2", "space_group": "Pmmm", "property": "surface energy and work function", "of": {"face": "(0 0 1)", "terminations": ["GeTe, with AsTe at 2.96 Å beneath it as cut", "AsTe, with GeTe at 2.96 Å beneath it as cut"]}, "method": {"name": "r²SCAN+rVV10 on a slab", "program": "dft", "known_error": "In our r²SCAN tests, work functions were 0.2 eV too low on average and up to 0.7 (37 faces of 16 crystals), and five elements' mean surface energies within 21% of measurement; compounds' are untested."}, "notes": ["The surface stress is rough: in our test on one face of a metal, it went from 0.8 to 1.9 N/m with the mesh and the thickness.", "The cut breaks 5.8 As–Te (2.96 Å) and 5.8 Ge–Te (2.96 Å) bonds per nm², for the two new faces together.", "The slab's two sides differ, so its energy and stress are their means, and any pair of numbers is in the order of the terminations.", "The slab is bare and stoichiometric. A learned potential (PET-OMat) chose its cut and starting positions, from which r²SCAN+rVV10 relaxed it, with its middle held. A reconstruction may have been missed, and no other thickness was tried.", "The values leave out spin–orbit coupling."], "caution": "Some of these results are doubtful; see the notes after them.", "values": {"mean_surface_energy_J_per_m2": 0.39, "work_function_eV": [4.48, 4.45], "mean_tensile_surface_stress_averaged_over_directions_N_per_m": 0.4, "outer_atoms_move_out_from_slab_middle_A": [{"Ge": -0.15, "Te": -0.07}, {"As": -0.2, "Te": -0.03}]}, "structure": {"cell": {"a": 4.137, "b": 4.186, "c": 5.913}, "sites": [["Ge", "1a", 0, 0, 0], ["As", "1h", 0.5, 0.5, 0.5], ["Te", "1c", 0, 0, 0.5], ["Te", "1f", 0.5, 0.5, 0]], "relaxed_in": "r²SCAN+rVV10", "starting_structure": "a calculated one from the Alexandria database", "slab": {"atoms": 12, "thickness_A": 17.7, "surface_cell": {"a": 4.14, "b": 4.19, "gamma": 90.0}}}, "ground_state": {"method": "r²SCAN+rVV10", "program": "dft", "energy_above_hull_meV_per_atom": 109, "magnetic_order": "none"}, "notes_on_the_results": {"notes": ["The atoms of so soft a crystal can stay where the learned potential left them, with forces under the limit, so the outer atoms' moves are unsure.", "Another cut of this face gives 0.38 J/m².", "The remaining notes are on the crystal's structure and ground state.", "The crystal's structure is within 0.1 Å of space group P4/mmm.", "The crystal's relaxation began in space group Pmm2 with 4 atoms in the primitive cell, and ended within 0.03 Å of the higher symmetry of space group Pmmm."]}, "run_times": {"this_property": ["The learned potential PET-OMat, first guess at the structure, which DFT may not use (4 atoms): 7 s on 4 vCPUs (AMD EPYC).", "The learned potential PET-OMat, screening and relaxations of candidate slabs, 3 runs (at most 112 atoms): from 34 s (1 face) to 4.2 min (13 faces) on 16 vCPUs (AMD EPYC), summing to 5.4 min.", "r²SCAN+rVV10 relaxation in a fixed cell, 5 runs (cell with vacuum): from 22 s (12 atoms, 81 k-points, 6 steps) to 3.5 min (48 atoms, 21 k-points, 8 steps) on 16 vCPUs (AMD EPYC), summing to 9.6 min.", "r²SCAN+rVV10 single point, 3 runs: from 68 s (4 atoms, 2,128 k-points) to 5.0 min (20 atoms, 112 k-points, cell with vacuum) on 4 vCPUs (Intel Xeon 6975P-C), summing to 9.4 min.", "r²SCAN+rVV10 single point, 5 runs: from 9 s (4 atoms, 2,002 k-points) to 2.2 min (48 atoms, 50 k-points, cell with vacuum) on 16 vCPUs, summing to 5.0 min.", "r²SCAN+rVV10 single point (48 atoms, 50 k-points, cell with vacuum): 7 s on one H100 GPU.", "Together these used 6.0 vCPU-hours and 7 s of an H100.", "These runs were for 5 cuts of its faces together."]}}